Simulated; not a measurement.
{"formula": "Ba2MgWO6", "space_group": "Fm-3m", "property": "the electronic and static permittivities, Born charges and optical vibrations at Γ", "method": {"name": "the dielectric response, starting from the crystal as relaxed in revPBE", "program": "our DFT code", "run_in": "revPBE", "as_run": ["Our DFT code calculated the response to a field and the vibrations at Γ by perturbation theory in revPBE, for the relaxed crystal."], "by_quantity": ["birefringence: revPBE, of the electrons alone, at long wavelengths; in size", "refractive index: revPBE, of the electrons alone, at long wavelengths"], "in_general": "Perturbation theory gives the electronic permittivity and, except in most magnets, the Born charges. Where it can't take the ground state's functional, another stands in. Harmonic vibrations give the ions' part. Against measurements, r²SCAN's electronic permittivity was typically 5% off (HSE06's 2%), at worst 31% high or 66% low, and the top frequency 3%. Across 120 crystals, r²SCAN's static permittivity was typically 4% off below 20, and 21% above. Our DFT code gives the electrons' response and force constants. A repeat uses VASP. Our own scripts take slopes where runs give only forces or Berry phases, impose symmetry and sum rules, find the modes, and apply Gonze and Lee's formulas."}, "notes": ["Our DFT code calculated the response to a field and the vibrations at Γ by perturbation theory in revPBE, for the relaxed crystal."], "values": {"electronic_permittivity": 4.46, "static_permittivity": 27.5, "refractive_index": 2.112, "birefringence": 0, "lowest_optical_vibration_at_Γ_in_cm⁻¹": 107, "highest_vibration_at_Γ_without_the_longitudinal_shift_in_cm⁻¹": 765, "highest_vibration_at_Γ_with_the_longitudinal_shift_in_cm⁻¹": 765}, "structure": {"cell": {"a": 8.238}, "sites": [["Ba", "8c", 0.25, 0.25, 0.25], ["Mg", "4a", 0, 0, 0], ["W", "4b", 0.5, 0.5, 0.5], ["O", "24e", 0.263, 0, 0]], "relaxed_in": "revPBE", "starting_structure": "a measured one from the Crystallography Open Database"}, "notes_on_the_results": {"notes": ["Electronic permittivity ε∞, with the ions held: 4.46. Well below the gap and above the vibrations, the mean gives a refractive index of 2.112.", "Born charges in e, as means over directions: Ba +2.82, Mg +2.95, W +6.43, O −2.50 (principal values −3.72, −1.89 and −1.89).", "Static permittivity, with the ions free and the cell held: 27.5. Of the 23.0 that the ions add to the mean, 10.7 comes from the vibration at 113 cm⁻¹ (kinetic energy 52% Ba, 27% W and 21% O) and 10.1 from that at 252 cm⁻¹ (64% Mg and 30% O). The polar vibrations' mean frequency, weighted by what each adds and taken over inverse squares, is 151 cm⁻¹.", "Optical vibrations at Γ, without the longitudinal shift, in cm⁻¹: 107 (×3), 113* (×3), 114 (×3), 249 (×3), 252* (×3), 308* (×3), 417 (×3), 514 (×2), 554* (×3), 765. Those marked * are infrared-active. The lowest one's kinetic energy is 100% Ba, and the highest one's 100% O. With the field that a long polar wave brings, the polar vibrations reach 660 cm⁻¹ at most, so the highest frequency is still the 765 of one that isn't polar."]}, "run_times": {"this_calculation": ["Our DFT code, revPBE DFPT Γ-point phonons, permittivity and Born charges with their ground state (10 atoms, 5×5×5 k-mesh): 58 s on 4 vCPUs (AMD EPYC)."]}}